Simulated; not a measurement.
{"formula": "RbLi6NpO6", "space_group": "R-3m", "property": "Bader charges", "method": {"name": "r²SCAN+U (U = 1 eV on Np), with Bader's analysis of the density", "program": "our DFT code", "known_error": "In our tests on over 100 crystals, our DFT code's and VASP's mean charges of an element differed by 0.01 e in the median, and by about 0.3 e at most, in perchlorates, where our DFT code's match a calculation with all the electrons."}, "notes": ["A Bader charge is not an oxidation state: in a salt it's usually smaller, and in an alloy it also counts how the atoms share the space.", "Our own script averages the atoms' charges, and gives any maximum of the density on a bond between two like atoms of a non-metal or metalloid to those atoms.", "The values leave out spin–orbit coupling.", "The remaining notes are on the crystal's structure and ground state.", "The ground state's moments on neptunium are the spins alone, without the orbital moments that spin–orbit coupling brings. The real moments on neptunium, and their order, may be quite different, or they may vanish.", "With spin–orbit coupling a gap in r²SCAN+U is usually too narrow, so it needn't be nearer the real one than the gap without.", "r²SCAN+U can choose the wrong magnetic order, or give one to a crystal that really has none."], "caution": "The crystal's structure or ground state is in some doubt; see the notes after the results.", "values": {"mean_charges_e": {"Rb": 0.78, "Li": 0.88, "Np": 2.63, "O": -1.45}, "mean_basin_volumes_Å3": {"Rb": 22.4, "Li": 3.0, "Np": 15.2, "O": 16.6}}, "structure": {"cell": {"a": 8.516, "c": 7.397}, "sites": [["Rb", "3a", 0, 0, 0], ["Li", "18g", 0.3477, 0, 0.5], ["Np", "3b", 0, 0, 0.5], ["O", "18h", 0.1259, 0.8741, 0.6509]], "relaxed_in": "r²SCAN+U (U = 1 eV on Np)", "starting_structure": "a guess, made by putting other elements into another crystal's structure, and relaxing or resizing it with learned potentials"}, "ground_state": {"method": "r²SCAN+U", "program": "our DFT code", "energy_above_hull_meV_per_atom": 0, "magnetic_order": "ferromagnetic", "kind_of_order_is_decided_in_this_method": false}, "notes_on_the_results": {"notes": ["The remaining notes are on the crystal's structure and ground state.", "The magnetic order is undecided, since the lowest states are too close to rank with confidence.", "The gap depends on the order: in r²SCAN+U and on the same k-points, another state, with opposed spins and no net moment, has a gap that is 0.11 eV wider.", "An order of the f orbitals strains the crystal by up to 0.4% and shifts atoms by up to 0.01 Å, which is averaged out in the structure that is given."]}, "run_times": {"this_property": ["Our DFT code, r²SCAN+U single point with Bader charges (14 atoms, 288 k-points, spin-polarised): 48 s on 16 vCPUs (Intel Xeon)."]}}